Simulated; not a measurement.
{"formula": "KCrP2SeS6", "space_group": "C2", "property": "Bader charges", "method": {"name": "r²SCAN+rVV10, with Bader's analysis of the density", "program": "our DFT code", "known_error": "In our tests on over 100 crystals, our DFT code's and VASP's mean charges of an element differed by 0.01 e in the median, and by about 0.3 e at most, in perchlorates, where our DFT code's match a calculation with all the electrons."}, "notes": ["A Bader charge is not an oxidation state: in a salt it's usually smaller, and in an alloy it also counts how the atoms share the space.", "Our own script averages the atoms' charges, and gives any maximum of the density on a bond between two like atoms of a non-metal or metalloid to those atoms.", "The remaining notes are on the crystal's structure and ground state.", "Without a U, the gap in r²SCAN+rVV10 of a compound with moments on an open d shell can be several times too narrow.", "r²SCAN+rVV10 can choose the wrong magnetic order, or give one to a crystal that really has none."], "structure": {"cell": {"a": 8.728, "b": 9.534, "c": 6.346, "beta": 97.53}, "sites": [["K", "2a", 0, 0, 0], ["Cr", "2b", 0, 0.3743, 0.5], ["P", "4c", 0.207, 0.7222, 0.5817], ["Se", "2b", 0, 0.8689, 0.5], ["S", "4c", 0.1472, 0.5468, 0.728], ["S", "4c", 0.1544, 0.3455, 0.2141], ["S", "4c", 0.1792, 0.2024, 0.6744]], "relaxed_in": "r²SCAN+rVV10", "starting_structure": "a calculated one from the Open Quantum Materials Database"}, "values": {"mean_charges_e": {"K": 0.87, "Cr": 1.42, "P": 1.45, "Se": -0.29, "S": -0.81}, "mean_basin_volumes_Å3": {"K": 22.3, "Cr": 9.9, "P": 11.0, "Se": 29.6, "S": 29.1}}, "ground_state": {"method": "r²SCAN+rVV10", "program": "our DFT code", "energy_above_hull_meV_per_atom": 1, "magnetic_order": "antiferromagnetic"}, "run_times": {"this_property": ["Our DFT code, r²SCAN+rVV10 single point with Bader charges (22 atoms, 80 k-points, spin-polarised): 1.9 min on 16 vCPUs (Intel Xeon)."]}}